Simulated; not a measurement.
{"formula": "KBS4O12Cl4", "space_group": "Cc", "property": "refractive index and optical absorption", "method": {"name": "r²SCAN by independent particles, moved to HSE06's gap, without excitons, local fields, phonons or spin–orbit coupling", "program": "dft", "known_error": "In our tests on 54 crystals with direct gaps over 1.2 eV, it missed the refractive index measured below the gap by 3% on average, while Abbe numbers were about a quarter too high, and absorption near the edge was often only half the measured."}, "notes": ["The onsets share the error of HSE06's gap. In our tests on 19 crystals other than halides to which it gave over 6 eV, HSE06 missed the measured gap, mostly an edge of absorption, by 0.65 eV on average, and was usually too narrow.", "The remaining notes are on the crystal's structure and ground state.", "The gap in r²SCAN is typically 20 to 30% too narrow, by our tests."], "structure": {"cell": {"a": 8.198, "b": 20.375, "c": 10.547, "beta": 108.9}, "sites": [["K", "4a", 0.0039, 0.0834, 0.0042], ["B", "4a", 0.0678, 0.3792, 0.9044], ["S", "4a", 0.1638, 0.3514, 0.6902], ["S", "4a", 0.3415, 0.0204, 0.3581], ["S", "4a", 0.3576, 0.4082, 0.1045], ["S", "4a", 0.4071, 0.2242, 0.4675], ["Cl", "4a", 0.0695, 0.1461, 0.6269], ["Cl", "4a", 0.1645, 0.246, 0.3521], ["Cl", "4a", 0.4298, 0.1751, 0.0608], ["Cl", "4a", 0.4723, 0.0465, 0.7881], ["O", "4a", 0.1126, 0.3986, 0.7859], ["O", "4a", 0.2183, 0.3608, 0.0199], ["O", "4a", 0.235, 0.0565, 0.2457], ["O", "4a", 0.2439, 0.2936, 0.7576], ["O", "4a", 0.2652, 0.0136, 0.9428], ["O", "4a", 0.2453, 0.39, 0.6153], ["O", "4a", 0.3407, 0.4155, 0.2343], ["O", "4a", 0.3687, 0.4652, 0.029], ["O", "4a", 0.4004, 0.1895, 0.5829], ["O", "4a", 0.4555, 0.1782, 0.3689], ["O", "4a", 0.4866, 0.064, 0.4475], ["O", "4a", 0.5045, 0.2835, 0.4829]], "relaxed_in": "r²SCAN", "starting_structure": "a calculated one from the Materials Project"}, "values": {"refractive_index_at_long_wavelengths": 1.56, "electronic_permittivity": 2.42, "refractive_index_at_589_nm": 1.57, "refractive_index_at_589_nm_by_polarisation": {"at 6° from c": 1.55, "along b": 1.56, "nearly perpendicular to the bc plane": 1.6}, "birefringence_at_long_wavelengths": 0.05, "birefringence_at_589_nm": 0.055, "abbe_number": 58, "onset_of_direct_absorption_at_1_per_μm_eV": 6.73, "onset_above_band_gap_eV": 0.13, "onset_of_direct_absorption_at_10_per_μm_eV": 7.3, "direct_absorption_at_589_nm_per_μm": 0, "efficiency_of_an_ideal_solar_cell_0.5_μm_thick_by_direct_absorption_percent": 0.0}, "ground_state": {"method": "r²SCAN", "program": "dft", "energy_above_hull_meV_per_atom": 5, "magnetic_order": "none"}, "notes_on_the_results": {"notes": ["Every transition is moved up by 1.20 eV, which makes the least direct gap 6.61 eV, as in HSE06. That is also its band gap, to within 0.02 eV.", "The transition across r²SCAN's least direct gap, at Γ, is weak: its Kane energy 2|p|²/m is 0.03 eV, as a mean over polarisations. The first transition at that point whose mean Kane energy is 1 eV or more lies 1.32 eV higher.", "Some polarisation reaches 1 per μm at 6.70 eV, and at 6.79 eV all of them do, a spread of 0.09 eV. The first polarisation lies at 14° from c and the last at 16° from c, 2° apart.", "Up to 14 eV, the mean ε₂, smoothed by 0.1 eV, has peaks of 0.52 at 7.4 eV, 3.4 at 8.5 eV, 3.5 at 10.3 eV and 2.6 at 12.0 eV."]}, "run_times": {"this_property": ["HSE06 single point with band energies (44 atoms, 10 k-points, bands at 4 k-points): 45 s on 32 vCPUs (AMD EPYC).", "r²SCAN single point with independent-particle optics (44 atoms, 24 k-points, 298 bands, k·p interpolation between the k-points): 1.9 min on 16 vCPUs (AMD EPYC).", "r²SCAN single point with independent-particle optics (44 atoms, 24 k-points, 1 k-point for the optics, 96 empty bands): 38 s on 16 vCPUs (AMD EPYC).", "Together these used 65 vCPU-minutes."]}}